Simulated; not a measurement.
{"formula": "Cs2CePa2Se6", "space_group": "C2/m", "property": "a calculation that gave no result", "of": {"calculation": "Bader's analysis"}, "method": {"name": "Bader's analysis, for the crystal as relaxed in r²SCAN+rVV10", "program": "dft"}, "notes": ["The remaining notes are on the crystal's structure and ground state.", "Few compounds of Pa have been made, so a missing competing phase is likelier than usual.", "r²SCAN leaves the 4f electron of trivalent Ce at the Fermi level, which can make an insulator a metal. A partly filled 4f shell has several states in r²SCAN, and a calculation can end in one that is up to 0.1 eV per atom above the lowest.", "A partly filled 5f shell has several states in r²SCAN, and a calculation can end in one that is up to 0.1 eV per atom above the lowest, with another gap and another ranking of the magnetic orders.", "r²SCAN puts the filled 5f levels of protactinium too high and the empty ones too low, which can close a gap, and then makes its magnetic order unreliable.", "r²SCAN+rVV10 can give a metal moments that are too large, or that the real one lacks, and can choose the wrong order."], "caution": "The crystal's structure or ground state is in some doubt; see the notes after the results.", "structure": {"cell": {"a": 7.414, "b": 12.798, "c": 8.817, "beta": 105.7}, "sites": [["Cs", "4g", 0, 0.1658, 0], ["Ce", "2c", 0, 0, 0.5], ["Pa", "4h", 0, 0.3368, 0.5], ["Se", "4i", 0.2786, 0, 0.3087], ["Se", "8j", 0.2303, 0.1724, 0.6859]], "relaxed_in": "r²SCAN+rVV10", "starting_structure": "a calculated one from the Alexandria database"}, "ground_state": {"method": "r²SCAN+rVV10", "program": "dft", "energy_above_hull_meV_per_atom": 39, "magnetic_order": "ferromagnetic", "kind_of_order_is_decided_in_this_method": false}, "notes_on_the_results": {"notes": ["The DFT code has no result, since this run didn't finish.", "The remaining notes are on the crystal's structure and ground state.", "The ground state's moments on protactinium are the spins alone, without the orbital moments that spin–orbit coupling brings. The real moments on protactinium, and their order, may be quite different, or they may vanish.", "The magnetic order is undecided, since an order that lay near or below parallel spins in rougher runs has no final run on this structure.", "Spin–orbit coupling takes the ground state's density of states at the Fermi level from 0.38 to 0.51 per eV per atom."]}, "run_times": {"this_calculation": ["r²SCAN+rVV10 single point with Bader charges, with its SCF unconverged, 2 runs (44 atoms, 60 k-points, spin-polarised): 54 to 83 min each on 32 vCPUs (Intel Xeon).", "r²SCAN+rVV10 single point with Bader charges, out of memory (44 atoms, 60 k-points, spin-polarised): 3 s on 32 vCPUs (Intel Xeon).", "Together these used 73 vCPU-hours."]}}